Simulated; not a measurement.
{"formula": "Ga2GeSe", "space_group": "I-42d", "property": "point defect", "of": {"defect": "Se on Ga's site"}, "method": {"name": "DD-RSH-CAM supercell at one k-point, with the atoms held where r²SCAN left them after a search in PBEsol, and corrected for its size", "program": "VASP 6.6.1, with our DFT code for the band gap and the permittivities, and pydefect 0.10.1 for the correction", "known_error": "This sort of defect wasn't checked systematically, but donors' levels deeper than 0.1 eV were 0.4 eV from measured ones on average, and anion vacancies' 0.2 eV."}, "notes": ["Charges from +3 to −1 were calculated, in a supercell of 48 atoms whose images lie 10.7 Å apart. There, at one mean-value k-point, away from Γ, VASP relaxed 17 defect structures with PBEsol, and then, with r²SCAN, the best at each charge that the defect held. A relaxation stops, often at its first step in the second functional, once it is predicted to gain under 4 meV more in the first or 8 meV in the second, and that gain is counted. One that runs out of steps may have up to 50 meV left. The size correction (after Kumagai and Oba) uses a static permittivity of 15.5 to 16.4 by axis.", "VASP then ran DD-RSH-CAM on four of the defect's structures and on the perfect cell, with the atoms held. Those are the states that were stable in r²SCAN or might become so, and the hybrid hasn't tested any other charge. The valence-band top is the perfect cell's highest level, moved by r²SCAN's step from its k-point to the true top, and the gap of 1.3 eV is DD-RSH-CAM's by our DFT code. DD-RSH-CAM's share of exact exchange falls from 100% at short range to 8% at long range, which is the inverse of the crystal's electronic permittivity, and is half way between at 0.4 Å.", "Only the nearest neighbours are listed, so longer bonds may be left out."], "values": {"host_band_gap_eV": 1.33, "stable_charges": [1, 0, -1], "transition_levels": [{"charges": "+1/0", "above_valence_band_eV": 0.21, "below_conduction_band_eV": 1.12}, {"charges": "0/-1", "above_valence_band_eV": 0.58, "below_conduction_band_eV": 0.76}]}, "structure": {"cell": {"a": 5.728, "c": 11.579}, "sites": [["Ga", "8d", 0.2283, 0.25, 0.125], ["Ge", "4a", 0, 0, 0], ["Se", "4b", 0, 0, 0.5]], "relaxed_in": "r²SCAN", "starting_structure": "a calculated one from the Alexandria database"}, "ground_state": {"method": "r²SCAN", "program": "our DFT code", "energy_above_hull_meV_per_atom": 0, "magnetic_order": "none"}, "notes_on_the_results": {"notes": ["As the Fermi level rises through the gap, the defect's charge goes from +1 to 0, then −1. (+1/0) lies 0.21 eV above the valence-band top and 1.12 eV below the conduction-band bottom. (0/−1) lies 0.58 eV above the valence-band top and 0.76 eV below the conduction-band bottom.", "Counting from the valence-band top, the study from r²SCAN's energies, in HSE06's gap of 1.2 eV, has (+1/0) at 0.18 eV; (0/−1) at 0.52 eV. That puts (+1/0) 1.02 eV and (0/−1) 0.68 eV below HSE06's conduction-band bottom.", "At a charge of +1, it has 2 Ge at 2.52 Å and 2 Se at 2.76 to 2.83 Å, where Ga had 2 Ge at 2.42 Å and 2 Se at 2.56 Å. At a charge of 0, with one unpaired electron and 53% of the atoms' spin on two Se, it has 2 Ge at 2.40 Å, where Ga had 2 Ge at 2.42 Å and 2 Se at 2.56 Å (of which 2 Se are now 2.95 to 3.51 Å away), and lies 1.0 Å off the site. At a charge of −1, it has 2 Ge at 2.37 to 2.40 Å, where Ga had 2 Ge at 2.42 Å and 2 Se at 2.56 Å (of which 2 Se are now 3.07 to 3.39 Å away), and lies 0.8 Å off the site.", "The remaining notes are on the crystal's structure and ground state.", "At its size, the gap in r²SCAN is typically 20 to 40% too narrow, by our tests, and can be under half the real one."]}, "run_times": {"this_property": ["Our DFT code, r²SCAN DFPT permittivity and Born charges with their ground state (8 atoms, 147 k-points, further k-points of its own for the field's response): 59 s on 16 vCPUs (AMD EPYC).", "Our DFT code, RPA@r²SCAN dielectric matrix at one q-point with its ground state (8 atoms, 4 k-points, 793 empty bands, 150 eV screening cutoff): 16 s on 16 vCPUs (AMD EPYC).", "Our DFT code, DD-RSH-CAM single point (8 atoms, 75 k-points): 42 s on 16 vCPUs (AMD EPYC).", "Our DFT code, DD-RSH-CAM's screened stand-in single point with band energies (8 atoms, 75 k-points, bands at 1 k-point): 53 s on 16 vCPUs (AMD EPYC).", "Our DFT code, r²SCAN single point (8 atoms, 75 k-points): 15 s on 4 vCPUs (Intel Xeon).", "Our DFT code, HSE06 single point with band energies (8 atoms, 75 k-points, bands at 1 k-point): 26 s on 16 vCPUs (AMD EPYC).", "Our DFT code, r²SCAN single point with band energies (8 atoms, 5×5×5 k-mesh, bands at 4 k-points): 10 s on 4 vCPUs (AMD EPYC).", "Our DFT code, r²SCAN DFPT Γ-point phonons, permittivity and Born charges with their ground state (8 atoms, 147 k-points, further k-points of its own for the field's response): 79 s on 16 vCPUs (AMD EPYC).", "pydefect, finite-size charge corrections, 21 runs: 2 to 3 s each on 4 vCPUs, summing to 51 s.", "Its runs, timed or not, include those on the perfect crystal, and the semilocal search for the defect's structures."]}}